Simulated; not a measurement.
{"formula": "RhTeCl", "space_group": "C2/m", "property": "band gap", "method": {"name": "HSE06, without phonons or spin–orbit coupling, but for the values that name the coupling", "program": "dft"}, "notes": ["HSE06's band edges were sought on its k-mesh, at points where the ground state's bands lie at or near their edges, and where its own levels pointed to a narrower gap. So a place that symmetry doesn't fix is usually taken from those bands, and is only rough.", "The change that spin–orbit coupling makes to the gap is from HSE06 made self-consistent with it.", "Coordinates of k are in the reciprocal axes of the conventional cell."], "structure": {"cell": {"a": 13.031, "b": 3.665, "c": 6.661, "beta": 118.63}, "sites": [["Rh", "4i", 0.2485, 0, 0.2532], ["Te", "4i", 0.3664, 0, 0.0348], ["Cl", "4i", 0.1316, 0, 0.464]], "relaxed_in": "r²SCAN+rVV10", "starting_structure": "a calculated one from the Materials Project"}, "values": {"band_gap_eV": 1.66, "gap_type": "indirect", "valence_top_at": "near k = (1.02, 0, −0.41)", "conduction_bottom_at": "near k = (0.35, 0.27, 0.33)", "least_direct_gap_eV": 1.73, "least_direct_gap_at": "near k = (0.88, 0, −0.47)", "band_gap_with_spin_orbit_eV": 1.63, "least_direct_gap_with_spin_orbit_eV": 1.69}, "measured": ["Measured: band gap 0.7 eV (295 K, transmission EELS excitation onset)."], "ground_state": {"method": "r²SCAN+rVV10", "program": "dft", "energy_above_hull_meV_per_atom": 0, "band_gap_eV": 0.9, "band_gap_with_spin_orbit_eV": 0.88, "magnetic_order": "none"}, "notes_on_the_results": {"on_the_method": {"known_error": "In our tests on 13 compounds of Ru, Rh or Os without moments, to which it gave under 2.3 eV, HSE06's gap was always wider than the measured one, by 0.35 eV on average."}}, "run_times": {"this_property": ["HSE06 single point with band energies, 2 runs (6 atoms): 10 s (36 k-points, bands at 4 k-points) and 17 s (108 k-points, bands at 11 k-points) on 16 vCPUs (AMD EPYC).", "HSE06+SOC single point with band energies (6 atoms, 36 k-points, bands at 4 k-points): 47 s on 16 vCPUs (AMD EPYC).", "Together these used 20 vCPU-minutes."]}}